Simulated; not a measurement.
{"title": "First ligand exchange, on α-cristobalite SiO₂(101) with 4.9 NH₂ per nm²: Sn(NMe₂)₄ binds at N–H and loses NMe₂ as HNMe₂", "sort": "first ligand exchange", "process": "Steps of this sort occur in a precursor's half-cycle of atomic layer deposition. These molecules and this surface are one of many combinations that were calculated for comparison, and need not be a working process.", "equation": "N–H* + Sn(NMe₂)₄ → N–Sn(NMe₂)₃* + HNMe₂", "notation": "A star marks what is bound to the surface. NMe₂ is dimethylamido.", "surface": "α-cristobalite SiO₂(101) with 4.9 NH₂ per nm²", "molecules": ["Sn(NMe₂)₄, tetrakis(dimethylamido)tin (TDMASn)", "HNMe₂, dimethylamine"], "series": [{"series": "on several surfaces: Sn(NMe₂)₄ binds at X–H and loses NMe₂ as HNMe₂", "what_changes": "the surface", "here": "α-cristobalite SiO₂(101) with 4.9 NH₂ per nm²"}, {"series": "on α-cristobalite SiO₂(101) with 4.9 NH₂ per nm²: M(NMe₂)₄ binds at N–H and loses NMe₂ as HNMe₂", "what_changes": "the central atom M", "here": "Sn"}], "method": {"slab": "The slab was cut from the bulk crystal, with two sheets of tetrahedra. Its lowest layers are held at the bulk's places, and their cut bonds are capped with H. Its top was annealed with the learned potential PET-MAD-S 1.6, and r²SCAN+rVV10 then chose among several forms. The cell has r²SCAN+rVV10's own lattice constants. Its top sheet keeps the crystal's tilts. In r²SCAN+rVV10 another pattern of tilts is lower, by 9 meV for each NH₂. For this record DFT relaxed all but the 40 held atoms of the slab's 120 (Si₃₂N₈H₂₄O₅₆), in a periodic cell of 12.86 by 12.86 Å at 99° (1.63 nm²) that is 27.5 Å high.", "dft": "Plane-wave PAW DFT in our DFT code, with a cutoff of 540 eV (around which the plane waves fade out), the Γ point alone, Gaussian smearing of 0.01 eV and a dipole correction. Each gas is one molecule in a box, at the same cutoff. Structures were converged on r²SCAN+rVV10's own forces, to 0.03 eV/Å unless a doubt says otherwise, by our optimiser, in which a learned potential only chooses the next point. Each energy is then a single point with a search for lower electronic states, magnetic ones included. The values in HSE06-D3(BJ), rev-vdW-DF2, RPBE and ωB97M-V are such single points on r²SCAN+rVV10's structures, and not those methods' own minima or saddles. RPBE has no dispersion term, so can put a state that dispersion binds, as it does a large adsorbed molecule, far too high.", "search": "Paths were searched with the potential PET-MAD (PET-MAD-S 1.6, learned from r²SCAN without spin), with D3(BJ) added. From 16 choices of reacting atoms it relaxed 224 poses with the bonds half made, tried to climb from 33 of them to saddles, and drove the bonds from 20 other starts, and found 39 paths, repeats included. The choices were of these sorts: at an NH₂ bonded to one Si, with that group's own hydrogen; at an NH₂ bonded to one Si, with the proton of a neighbour, an NH₂ bonded to one Si; at an NH₂ bonded to one Si, with that group's own hydrogen, from a start that also touches an NH₂ bonded to one Si. A second learned potential made 192 further searches for saddles and relaxed 200 poses of the adsorbed gas. The path that is given began as the second potential's proposal. 10 of the lowest paths were then tried in DFT. The record gives one that runs downhill from the gas if there is one, and otherwise the lowest, preferring those without side reactions. Each saddle has a negative curvature in DFT, and was followed down on both sides. A lower path, or another reaction altogether, may exist. Any barrier between the gas and the path's start wasn't searched for in DFT.", "zero_point_terms": "They are harmonic, from the vibrations of 17 atoms at and around the reacting bonds, with all the others held. Each is for r²SCAN+rVV10's own states, and needn't suit a method whose value is between others. None is given for a value whose free molecule isn't wholly among those atoms.", "warnings": "The optimiser's points go through the program's interface for dynamics, which can warn of a trajectory's energy whenever the search jumps to an unrelated structure. A real change of electronic state at a given structure shows against its single point, and is then listed as a doubt."}, "known_errors": ["This sort of step missed our check against measurements. Against 4 measured apparent activation energies, of silanes with silica's OH and of water with Al–CH₃, with zero-point terms added, r²SCAN+rVV10 was off by 0.27 eV on average (31% of their mean size), and too low in 2. On the same structures the error was 0.26 eV (30%) in HSE06-D3(BJ), 0.28 eV (33%) in rev-vdW-DF2, 0.48 eV (56%) in RPBE. Of 5 differences over 0.3 eV between those cases, r²SCAN+rVV10 had the right sign in 3, and was off by 0.45 eV (55%) on average. One reference was measured in supercritical CO₂, and one is our slope through two measured rates. No barrier of a metal precursor, or on a nitride, was checked. As a rough test of energies, one molecule's ligand exchanges in r²SCAN+rVV10 released this share of a whole cycle's measured heat, which includes the film's condensation: 72% for Al₂O₃.", "In 97 random steps of this kind, searched with one potential, a second search with twice the tries found a path more than 0.1 eV lower, or one with no barrier, in 16, where barriers averaged 0.9 eV. Three slower ones hadn't ended, and neither search can find a mechanism that wasn't among its routes.", "On our structures, mostly of non-metals, VASP's single points repeated 133 of r²SCAN+rVV10's barriers to 0.008 eV on average (1% of their mean size), and 159 reaction energies to 0.012 eV (1%). A finer k-mesh moved such values by under 0.01 eV on average (under 1%), and by 0.17 eV at most.", "Energies are electronic ones, extrapolated to no smearing, with no zero-point, thermal or entropy terms and no spin–orbit coupling. They hold for this slab and coverage, and the slab's size wasn't varied for this case."], "reacting_bonds": {"site_and_mechanism": "at an NH₂ bonded to one Si, with that group's own hydrogen", "bonds_to_form": ["H120–N123", "Sn121–N112"], "bonds_to_break": ["N112–H120"], "bonds_free_to_break_or_stay": ["Sn121–N123"]}, "outcome": "One saddle was found on the path.", "values": [{"quantity": "barrier", "definition": "The energy of the saddle less that of the adsorbed complex. The path itself starts 0.15 eV above the latter, and no barrier between those two was calculated.", "eV": {"r²SCAN+rVV10": 0.59, "HSE06-D3(BJ)": 0.73, "rev-vdW-DF2": 0.7, "RPBE": 1.19, "ωB97M-V": 0.77}, "agreement": "The slab's 4 methods with dispersion span 0.18 eV, or 31% of r²SCAN+rVV10's value.", "zero_point_term_to_add_eV": {"r²SCAN+rVV10": -0.1}}, {"quantity": "saddle's energy from the gas", "definition": "The energy of the saddle less that of the reactants apart. It's negative where the saddle lies below the gas's level.", "eV": {"r²SCAN+rVV10": -0.29, "HSE06-D3(BJ)": -0.21, "rev-vdW-DF2": -0.1, "RPBE": 1.59, "ωB97M-V": -0.13}, "agreement": "The slab's 4 methods with dispersion agree on the sign, and span 0.19 eV, or 66% of r²SCAN+rVV10's value. RPBE, without dispersion, has the opposite sign to r²SCAN+rVV10."}, {"quantity": "reverse barrier", "definition": "The energy of the saddle less that of the path's end.", "eV": {"r²SCAN+rVV10": 0.53, "HSE06-D3(BJ)": 0.5, "rev-vdW-DF2": 0.43, "RPBE": 0.27, "ωB97M-V": 0.68}, "agreement": "The slab's 4 methods with dispersion span 0.25 eV, or 47% of r²SCAN+rVV10's value.", "zero_point_term_to_add_eV": {"r²SCAN+rVV10": -0.17}}, {"quantity": "largest rise", "definition": "Each method's own largest rise from one state to a later one, between the reactants and the products, among the states that it calculated. In r²SCAN+rVV10 it's from the adsorbed complex to the saddle.", "eV": {"r²SCAN+rVV10": 0.59, "HSE06-D3(BJ)": 0.73, "rev-vdW-DF2": 0.7, "RPBE": 1.59, "ωB97M-V": 0.77}, "agreement": "The slab's 4 methods with dispersion span 0.18 eV, or 31% of r²SCAN+rVV10's value.", "zero_point_term_to_add_eV": {"r²SCAN+rVV10": -0.1}}, {"quantity": "adsorption energy", "definition": "The energy of the adsorbed complex less that of the reactants apart. It's negative where the gas binds, before it reacts. Only places near the reacting sites were searched.", "eV": {"r²SCAN+rVV10": -0.88, "HSE06-D3(BJ)": -0.93, "rev-vdW-DF2": -0.79, "RPBE": 0.4, "ωB97M-V": -0.91}, "agreement": "The slab's 4 methods with dispersion agree on the sign, and span 0.14 eV, or 16% of r²SCAN+rVV10's value. RPBE, without dispersion, has the opposite sign to r²SCAN+rVV10."}, {"quantity": "reaction energy", "definition": "The energy of the products apart less that of the reactants apart. It's negative where the step releases energy. The surface after was relaxed from this path's end, and may not be in its lowest form.", "eV": {"r²SCAN+rVV10": -0.67, "HSE06-D3(BJ)": -0.76, "rev-vdW-DF2": -0.54, "RPBE": 0.33, "ωB97M-V": -0.73}, "agreement": "The slab's 4 methods with dispersion agree on the sign, and span 0.22 eV, or 33% of r²SCAN+rVV10's value. RPBE, without dispersion, has the opposite sign to r²SCAN+rVV10."}, {"quantity": "reaction energy to the lowest product found", "definition": "The same equation's energy, to the lowest product of a separate search over sites and conformers, which a learned potential proposed and DFT relaxed. No path to that product was calculated. This case's series take this value. Its route or site, before it relaxed: at an NH₂ bonded to one Si, with that group's own hydrogen, from a start that also touches an NH₂ bonded to one Si. In it N99 is bonded to H107, H103 and Si75; N112 is bonded to H116, Si84 and Sn121; Sn121 is bonded to N132, N141, N112 and N150.", "eV": {"r²SCAN+rVV10": -0.79, "HSE06-D3(BJ)": -0.89, "rev-vdW-DF2": -0.67, "RPBE": 0.17, "ωB97M-V": -0.84}, "agreement": "The slab's 4 methods with dispersion agree on the sign, and span 0.22 eV, or 28% of r²SCAN+rVV10's value. RPBE, without dispersion, has the opposite sign to r²SCAN+rVV10."}, {"quantity": "reaction energy before anything leaves", "definition": "The energy of the path's end less that of the reactants apart.", "eV": {"r²SCAN+rVV10": -0.82, "HSE06-D3(BJ)": -0.71, "rev-vdW-DF2": -0.52, "RPBE": 1.32, "ωB97M-V": -0.82}, "agreement": "The slab's 4 methods with dispersion agree on the sign, and span 0.30 eV, or 37% of r²SCAN+rVV10's value. RPBE, without dispersion, has the opposite sign to r²SCAN+rVV10."}, {"quantity": "desorption energy of what leaves", "definition": "The energy of the products apart less that of the path's end. It includes the surface's relaxation afterwards, and no barrier to it was searched for.", "eV": {"r²SCAN+rVV10": 0.15, "HSE06-D3(BJ)": -0.06, "rev-vdW-DF2": -0.02, "RPBE": -0.99, "ωB97M-V": 0.09}, "agreement": "The slab's 4 methods with dispersion disagree on the sign, and span 0.21 eV, or 140% of r²SCAN+rVV10's value. RPBE, without dispersion, has the opposite sign to r²SCAN+rVV10.", "zero_point_term_to_add_eV": {"r²SCAN+rVV10": -0.1}}], "rate_constants": {"about": "log₁₀ of rates in s⁻¹ over one saddle at one site, by harmonic transition-state theory. Each takes its method's energies, and r²SCAN+rVV10's quantum vibrations of the atoms that the zero-point terms cover, with those under 50 cm⁻¹ raised to that. The spread is that of the methods with dispersion. It isn't the whole error, since tunnelling, other paths, anharmonic motion and the other atoms' entropy are left out. None is given where a barrier is too low for the theory, or from a molecule that the method binds by under 3kT. They haven't been checked against measurements, and aren't rates of growth or etching.", "tables": [{"of": "From the adsorbed complex over the saddle. The molecule can desorb instead, so this doesn't rank gases by how readily they react.", "rates": [{"celsius": 100, "log10_per_second": {"r²SCAN+rVV10": 5.9, "HSE06-D3(BJ)": 4.1, "rev-vdW-DF2": 4.4, "RPBE": null, "ωB97M-V": 3.4}, "spread_in_decades": 2.5}, {"celsius": 200, "log10_per_second": {"r²SCAN+rVV10": 7.3, "HSE06-D3(BJ)": 5.9, "rev-vdW-DF2": 6.2, "RPBE": null, "ωB97M-V": 5.4}, "spread_in_decades": 1.9}, {"celsius": 300, "log10_per_second": {"r²SCAN+rVV10": 8.3, "HSE06-D3(BJ)": 7.1, "rev-vdW-DF2": 7.3, "RPBE": null, "ωB97M-V": 6.7}, "spread_in_decades": 1.6}, {"celsius": 400, "log10_per_second": {"r²SCAN+rVV10": 8.9, "HSE06-D3(BJ)": 7.9, "rev-vdW-DF2": 8.1, "RPBE": null, "ωB97M-V": 7.6}, "spread_in_decades": 1.3}]}]}, "states": {"about": "All of these are r²SCAN+rVV10's, unless a key names another method. An atom's number is its place in the cell, and a bonded neighbour is any atom within about 1.3 times the sum of the covalent radii, which at a saddle can be a mere contact. Energies count from the surface before the step, with any arriving gas far away. An imaginary wavenumber is from DFT's curvature along a direction that the optimiser's model gave, so its size is a lower limit. Stiff vibrations are the harmonic ones above 1300 cm⁻¹, of the atoms around the reacting bonds alone. A slab's gap and edges are those of the whole thin slab at its k-points, surface states and underside included, so they aren't the material's own. Where a molecule has no bound empty level, its LUMO is a state of its box. The dipole is the whole cell's, and is positive where its positive end is on top.", "in_order": [{"state": "the surface before the step", "is": "a minimum", "lengths_Å": {"N112–H120": 1.01}, "stiff_vibrations_per_cm": [1569, 3488, 3639], "bonded_neighbours_Å": {"N112": "H120 1.01, H116 1.01, Si84 1.71", "H120": "N112 1.01"}, "bader_charges_e": {"N112": -1.59, "H120": 0.39}, "gap_eV": {"r²SCAN+rVV10": 5.43, "HSE06-D3(BJ)": 6.09}, "band_edges_from_the_vacuum_eV": {"r²SCAN+rVV10": {"highest_filled": -5.94, "lowest_empty": -0.5}, "HSE06-D3(BJ)": {"highest_filled": -6.7, "lowest_empty": -0.61}}, "dipole_e_Å": 1.29}, {"state": "the arriving gas", "is": "a molecule of SnC₈H₂₄N₄", "lengths_Å": {"Sn121–N123": 2.03}, "bonded_neighbours_Å": {"Sn121": "N123 2.03, N141 2.03, N150 2.03, N132 2.03", "N123": "C122 1.45, C124 1.45, Sn121 2.03"}, "bader_charges_e": {"Sn121": 2.14, "N123": -1.23}, "homo_lumo_gap_eV": {"r²SCAN+rVV10": 3.89, "HSE06-D3(BJ)": 4.82}}, {"state": "the adsorbed complex", "is": "a minimum off the path, the lowest that was found with the gas whole, which may lie at another site", "energy_eV": -0.88, "lengths_Å": {"Sn121–N123": 2.05, "N123–H120": 2.08, "N132–H106": 2.13}, "bonded_neighbours_Å": {"H106": "N98 1.02", "H120": "N112 1.02", "Sn121": "N141 2.03, N150 2.03, N123 2.05, N132 2.05", "N123": "C122 1.46, C124 1.46, Sn121 2.05", "N132": "C131 1.46, C133 1.46, Sn121 2.05"}, "bader_charges_e": {"H106": 0.42, "H120": 0.43, "Sn121": 2.13, "N123": -1.22, "N132": -1.2, "sum over the atoms from the gas": 0.04}, "gap_eV": {"r²SCAN+rVV10": 3.84, "HSE06-D3(BJ)": 4.68}, "dipole_e_Å": 1.32}, {"state": "the path's start", "is": "a minimum", "energy_eV": -0.73, "lengths_Å": {"H120–N123": 2.03, "Sn121–N112": 3.0, "N112–H120": 1.02, "Sn121–N123": 2.06}}, {"state": "the saddle", "is": "a saddle", "energy_eV": -0.29, "lengths_Å": {"H120–N123": 1.28, "Sn121–N112": 2.42, "N112–H120": 1.32, "Sn121–N123": 2.17}, "angles_deg": {"N112–H120–N123": 147, "Sn121–N123–H120": 78, "H120–N112–Sn121": 68, "N123–Sn121–N112": 66}, "imaginary_wavenumber_per_cm": 1155, "bonded_neighbours_Å": {"N112": "H116 1.02, H120 1.32, Si84 1.70, Sn121 2.42", "H120": "N123 1.28, N112 1.32", "Sn121": "N141 2.03, N132 2.05, N150 2.07, N123 2.17, N112 2.42", "N123": "H120 1.28, C124 1.46, C122 1.46, Sn121 2.17"}, "bader_charges_e": {"N112": -1.74, "H120": 0.5, "Sn121": 2.19, "N123": -1.2}, "gap_eV": {"r²SCAN+rVV10": 3.61, "HSE06-D3(BJ)": 4.25}, "dipole_e_Å": 0.93}, {"state": "the path's end", "is": "a minimum", "energy_eV": -0.82, "lengths_Å": {"H120–N123": 1.02, "Sn121–N112": 2.14, "N112–H120": 2.36, "Sn121–N123": 2.29}, "bonded_neighbours_Å": {"N112": "H116 1.02, Si84 1.68, Sn121 2.14", "H120": "N123 1.02", "Sn121": "N141 2.05, N132 2.06, N150 2.11, N112 2.14, N123 2.29", "N123": "H120 1.02, C124 1.48, C122 1.48, Sn121 2.29"}, "bader_charges_e": {"N112": -1.79, "H120": 0.42, "Sn121": 2.23, "N123": -1.11}, "gap_eV": {"r²SCAN+rVV10": 3.45, "HSE06-D3(BJ)": 4.05}, "dipole_e_Å": 0.81}, {"state": "the surface after the step", "is": "a minimum", "lengths_Å": {"Sn121–N112": 2.03}, "stiff_vibrations_per_cm": [3412], "bonded_neighbours_Å": {"N112": "H116 1.02, Si84 1.70, Sn121 2.03", "Sn121": "N112 2.03, N150 2.03, N132 2.03, N141 2.05"}, "bader_charges_e": {"N112": -1.77, "Sn121": 2.17}, "gap_eV": {"r²SCAN+rVV10": 3.85, "HSE06-D3(BJ)": 4.52}, "band_edges_from_the_vacuum_eV": {"r²SCAN+rVV10": {"highest_filled": -4.63, "lowest_empty": -0.78}, "HSE06-D3(BJ)": {"highest_filled": -5.28, "lowest_empty": -0.76}}, "dipole_e_Å": 1.12}, {"state": "the leaving gas", "is": "a molecule of C₂H₇N", "lengths_Å": {"H120–N123": 1.01}, "bonded_neighbours_Å": {"H120": "N123 1.01", "N123": "H120 1.01, C122 1.45, C124 1.45"}, "bader_charges_e": {"H120": 0.34, "N123": -1.03}, "homo_lumo_gap_eV": {"r²SCAN+rVV10": 5.15, "HSE06-D3(BJ)": 5.61}}]}, "structures": {"about": "Positions in Å of the reacting groups and the atoms that hold them, with the vacuum along +z. The slab is periodic in its plane, so two bonded atoms may be printed a cell apart. The minima and saddles are r²SCAN+rVV10's.", "the path's start": "Si84 -0.29 5.94 12.82; N112 -0.57 5.38 14.40; H116 -1.49 5.00 14.58; H120 0.16 4.85 14.89; Sn121 0.17 6.35 17.15; C122 2.70 5.55 15.72; N123 1.53 5.00 16.39; C124 1.84 3.86 17.23; H125 3.16 4.79 15.08; H126 3.48 5.91 16.42; H127 2.40 6.38 15.07; H128 0.92 3.45 17.67; H129 2.54 4.07 18.05; H130 2.28 3.06 16.62; C131 -2.82 6.10 17.00; N132 -1.62 5.41 17.43; C133 -1.82 4.77 18.72; H134 -2.69 6.51 15.99; H135 -3.11 6.93 17.67; H136 -3.66 5.40 16.96; H137 -2.58 3.98 18.62; H138 -0.90 4.32 19.08; H139 -2.17 5.46 19.50; C140 1.17 9.08 16.68; N141 0.02 8.24 16.41; C142 -0.66 8.63 15.20; H143 0.85 10.12 16.81; H144 1.66 8.78 17.61; H145 1.92 9.06 15.87; H146 -1.07 9.65 15.31; H147 -1.49 7.96 14.96; H148 0.00 8.64 14.32; C149 0.06 7.55 19.89; N150 0.85 6.67 19.05; C151 2.25 6.72 19.38; H152 -1.00 7.51 19.60; H153 0.38 8.60 19.82; H154 0.13 7.25 20.94; H155 2.84 6.13 18.68; H156 2.43 6.32 20.39; H157 2.66 7.75 19.37", "the saddle": "Si84 -0.27 5.94 12.88; N112 -0.47 5.37 14.48; H116 -1.38 4.93 14.61; H120 0.53 4.73 15.06; Sn121 0.00 6.24 16.69; C122 2.68 5.19 15.54; N123 1.38 4.71 16.02; C124 1.44 3.52 16.87; H125 3.23 4.38 15.07; H126 3.29 5.61 16.34; H127 2.51 5.96 14.78; H128 0.42 3.15 17.03; H129 1.88 3.73 17.84; H130 2.02 2.74 16.38; C131 -2.96 6.13 16.87; N132 -1.78 5.37 17.22; C133 -1.90 4.77 18.53; H134 -2.88 6.54 15.86; H135 -3.17 6.96 17.56; H136 -3.85 5.48 16.88; H137 -2.69 4.01 18.51; H138 -0.97 4.29 18.83; H139 -2.16 5.49 19.32; C140 1.20 8.95 16.45; N141 -0.01 8.21 16.19; C142 -0.74 8.71 15.05; H143 0.96 9.99 16.71; H144 1.73 8.52 17.31; H145 1.89 8.96 15.59; H146 -1.10 9.73 15.25; H147 -1.61 8.09 14.82; H148 -0.14 8.75 14.13; C149 0.12 7.36 19.44; N150 0.82 6.43 18.58; C151 2.21 6.33 18.95; H152 -0.92 7.46 19.14; H153 0.56 8.38 19.42; H154 0.14 7.02 20.49; H155 2.74 5.62 18.32; H156 2.31 5.97 19.99; H157 2.75 7.29 18.90", "the path's end": "Si84 -0.27 5.90 12.89; N112 -0.48 5.29 14.44; H116 -1.42 4.90 14.57; H120 1.44 4.07 15.04; Sn121 0.14 5.95 16.38; C122 3.04 5.24 15.40; N123 1.84 4.51 15.86; C124 2.08 3.47 16.89; H125 3.85 4.54 15.18; H126 3.36 5.95 16.15; H127 2.78 5.77 14.49; H128 1.27 2.75 16.83; H129 2.07 3.92 17.88; H130 3.03 2.96 16.70; C131 -2.77 5.77 16.99; N132 -1.53 5.05 17.16; C133 -1.50 4.36 18.44; H134 -2.80 6.28 16.02; H135 -2.95 6.53 17.78; H136 -3.63 5.08 17.03; H137 -2.27 3.58 18.46; H138 -0.53 3.89 18.60; H139 -1.69 5.02 19.30; C140 1.25 8.76 16.30; N141 0.08 7.97 16.04; C142 -0.75 8.56 15.02; H143 0.98 9.77 16.65; H144 1.85 8.30 17.09; H145 1.90 8.88 15.42; H146 -1.16 9.53 15.36; H147 -1.60 7.91 14.78; H148 -0.23 8.74 14.07; C149 0.27 7.04 19.10; N150 1.08 6.19 18.26; C151 2.46 6.29 18.67; H152 -0.78 7.02 18.81; H153 0.59 8.10 19.08; H154 0.34 6.72 20.15; H155 3.12 5.63 18.10; H156 2.56 5.99 19.72; H157 2.87 7.31 18.59"}, "run_times": ["search for the step's paths with the learned potential PET-MAD and D3(BJ) (157 atoms): 7,083 s on 16 vCPUs (AMD EPYC).", "first guesses at the step's saddles with the learned potential PET-MAD and D3(BJ) (157 atoms): 758 s on 16 vCPUs (AMD EPYC).", "searches for saddles and their ends with a learned potential, and not DFT, 3 runs (157 atoms): 35 to 164 s each on one shared H100.", "turning groups about their bonds, with no energies: 5 s on 4 vCPUs (AMD EPYC).", "relaxations with a learned potential, and not DFT, 2 runs (147 to 157 atoms): 33 to 41 s each on one shared H100.", "checks of the proposed structures with the learned potential PET-MAD and D3(BJ), 2 runs (157 atoms): 122 to 320 s each on 8 vCPUs (AMD EPYC).", "r²SCAN+rVV10 relaxation in our DFT code, with the learned potential PET-MAD choosing the steps, 11 runs (120 to 157 atoms): 54 to 169 s each on 16 vCPUs (AMD EPYC, Intel Xeon).", "r²SCAN+rVV10 single point in our DFT code, with a search for lower electronic states, 14 runs (120 to 157 atoms): 57 to 252 s each on 16 vCPUs (AMD EPYC, Intel Xeon, Intel Xeon 6975P-C).", "r²SCAN+rVV10 relaxation of a molecule in our DFT code, with the learned potential PET-MAD choosing the steps (37 atoms): 37 s on 16 vCPUs (AMD EPYC).", "r²SCAN+rVV10 single point of a molecule in our DFT code, with a search for lower electronic states (37 atoms): 30 s on 16 vCPUs (AMD EPYC).", "r²SCAN+rVV10 search for saddles and their ends in our DFT code, with the learned potential PET-MAD choosing the steps (157 atoms): 2,187 s on 16 vCPUs (Intel Xeon).", "search for the lowest product with the learned potential PET-MAD and D3(BJ) (157 atoms): 859 s on 16 vCPUs (AMD EPYC).", "r²SCAN+rVV10 relaxation of a molecule in our DFT code, with the learned potential PET-MAD choosing the steps, 2 runs (10 atoms): 17 to 35 s each on 8 vCPUs (AMD EPYC).", "r²SCAN+rVV10 single point of a molecule in our DFT code, with a search for lower electronic states, 2 runs (10 atoms): 19 to 30 s each on 8 vCPUs (AMD EPYC).", "rev-vdW-DF2 single point in our DFT code, with a search for lower electronic states, 2 runs (120 to 147 atoms): 54 to 115 s each on 16 vCPUs (Intel Xeon).", "RPBE single point in our DFT code, with a search for lower electronic states, 2 runs (120 to 147 atoms): 39 to 48 s each on 16 vCPUs (AMD EPYC).", "HSE06-D3(BJ) single point in our DFT code, with a search for lower electronic states (147 atoms): 16 s on one H100.", "ωB97M-V single point in our DFT code, with a search for lower electronic states, 2 runs (120 to 147 atoms): 26 to 32 s each on one H100.", "rev-vdW-DF2 single point of a molecule in our DFT code, with a search for lower electronic states (37 atoms): 29 s on 16 vCPUs (AMD EPYC).", "RPBE single point of a molecule in our DFT code, with a search for lower electronic states (37 atoms): 18 s on 16 vCPUs (AMD EPYC).", "HSE06-D3(BJ) single point of a molecule in our DFT code, with a search for lower electronic states (37 atoms): 10 s on one H200.", "ωB97M-V single point of a molecule in our DFT code, with a search for lower electronic states (37 atoms): 23 s on one H200.", "rev-vdW-DF2 single point of a molecule in our DFT code, with a search for lower electronic states (10 atoms): 17 s on 8 vCPUs (AMD EPYC).", "RPBE single point of a molecule in our DFT code, with a search for lower electronic states (10 atoms): 12 s on 8 vCPUs (AMD EPYC).", "HSE06-D3(BJ) single point of a molecule in our DFT code, with a search for lower electronic states (10 atoms): 20 s on 8 vCPUs (AMD EPYC).", "ωB97M-V single point of a molecule in our DFT code, with a search for lower electronic states (10 atoms): 58 s on 8 vCPUs (AMD EPYC).", "HSE06-D3(BJ) single point in our DFT code, with a search for lower electronic states (120 atoms): 15 s on one H200.", "rev-vdW-DF2 single points on 4 structures in our DFT code, with a search for lower electronic states (157 atoms): 831 s on 16 vCPUs (Intel Xeon).", "RPBE single points on 4 structures in our DFT code, with a search for lower electronic states (157 atoms): 142 s on 16 vCPUs (AMD EPYC).", "HSE06-D3(BJ) single points on 4 structures in our DFT code, with a search for lower electronic states (157 atoms): 70 s on one H100.", "ωB97M-V single points on 4 structures in our DFT code, with a search for lower electronic states (157 atoms): 213 s on one H100.", "r²SCAN+rVV10 force constants by finite differences in our DFT code, 6 runs (37 to 157 atoms): 283 to 1,365 s each on 16 vCPUs (AMD EPYC, Intel Xeon).", "r²SCAN+rVV10 force constants by finite differences in our DFT code (10 atoms): 155 s on 8 vCPUs (AMD EPYC)."]}